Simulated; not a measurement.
{"material": "amorphous P₁₃Sb₈S₇₉", "nominal_atomic_percent": {"P": 13.0, "S": 79.0, "Sb": 8.0}, "how_its_cells_were_made": "A learned potential (a NEP) cooled 6 melts of about 100 atoms (starting temperature 1200 K) at 0.7 K/ps, under 0.3 GPa, and another, PET-MAD, annealed them. VASP, in r²SCAN+rVV10 without spin, then relaxed each glass's atoms and volume at 0 K. The melts were cooled under a load, which was chosen to bring six trial glasses near their measured densities. So fast a quench leaves more disorder than a real glass has, and the composition may really crystallise or unmix.", "cell": "Number 1 of 6. One cell's values scatter about the glass's.", "atoms_in_the_cell": {"P": 12, "S": 77, "Sb": 8}, "structure": {"method": "A learned potential's quench, last relaxed in r²SCAN+rVV10 by our DFT code.", "cubic_cell_side_angstrom": 13.918, "positions_angstrom": {"P": [[13.01, 7.43, 7.21], [12.76, 11.9, 11.93], [5.96, 2.21, 0.62], [1.67, 3.24, 11.44], [12.51, 2.65, 3.98], [11.1, 5.09, 5.55], [5.55, 5.83, 5.67], [0.33, 0.54, 7.64], [9.89, 13.53, 3.15], [12.94, 1.94, 1.12], [8.69, 13.05, 7.51], [2.63, 8.53, 10.39]], "S": [[5.38, 0.16, 9.59], [0.34, 2.22, 2.86], [6.9, 13.17, 6.4], [9.72, 0.33, 1.21], [3.07, 6.37, 2.4], [13.75, 12.94, 6.37], [8.21, 10.04, 8.27], [1.55, 3.47, 9.4], [6.81, 3.01, 9.56], [3.7, 5.29, 6.47], [0.61, 11.37, 2.56], [7.07, 5.6, 7.13], [0.73, 7.1, 5.98], [10.68, 3.93, 7.09], [1.82, 9.86, 9.01], [2.72, 1.66, 5.35], [5.57, 1.03, 3.63], [7.53, 8.78, 12.27], [5.71, 8.18, 9.27], [4.02, 11.18, 5.76], [9.36, 9.65, 11.7], [5.4, 12.97, 3.13], [4.13, 3.14, 0.99], [10.34, 8.08, 10.83], [12.98, 8.28, 2.28], [4.5, 10.1, 2.69], [13.01, 6.39, 8.87], [10.05, 5.41, 12.72], [7.09, 9.38, 0.23], [12.71, 1.18, 8.68], [2.02, 4.94, 12.53], [4.09, 6.84, 0.68], [11.34, 6.96, 12.24], [8.97, 11.66, 3.2], [12.57, 10.31, 13.05], [13.54, 2.79, 11.87], [4.65, 9.04, 10.82], [2.96, 1.73, 11.79], [2.65, 6.68, 9.45], [11.37, 2.9, 2.19], [2.65, 13.74, 4.76], [6.24, 9.6, 7.88], [1.23, 13.2, 0.02], [4.23, 1.95, 6.76], [6.58, 12.77, 0.26], [9.17, 0.92, 8.13], [6.02, 4.36, 4.31], [0.87, 2.26, 6.57], [1.99, 13.72, 8.63], [7.84, 6.34, 1.24], [0.8, 12.73, 11.98], [6.55, 1.34, 10.76], [5.49, 7.64, 4.93], [12.87, 4.72, 4.52], [9.17, 0.96, 4.44], [12.64, 9.44, 7.5], [11.86, 13.22, 3.61], [13.14, 3.61, 13.71], [7.89, 12.62, 12.56], [3.48, 9.97, 4.34], [9.7, 5.56, 0.81], [7.0, 1.86, 2.39], [7.2, 3.23, 13.42], [2.05, 11.61, 1.02], [11.32, 7.17, 5.92], [5.23, 0.32, 13.81], [0.48, 9.45, 3.23], [9.51, 5.13, 4.24], [1.19, 5.69, 1.91], [11.39, 13.41, 12.31], [0.15, 7.17, 0.92], [4.95, 3.83, 9.67], [10.21, 12.03, 6.56], [1.71, 8.59, 12.1], [8.29, 11.86, 9.22], [8.22, 8.33, 1.61], [12.63, 11.65, 9.88]], "Sb": [[13.39, 9.26, 9.91], [4.49, 4.83, 13.14], [9.97, 12.13, 13.89], [2.97, 7.57, 7.14], [6.79, 11.49, 4.58], [11.43, 0.26, 6.01], [3.47, 1.79, 9.19], [8.05, 3.77, 5.8]]}}, "density": {"method": "The volume that VASP's r²SCAN+rVV10 gave after the learned potential's quench.", "known_error": "It was about 4% under the measured density in 32 chalcogenide glasses and films.", "g_per_cm3": 2.35}, "thermal_conductivity": {"method": "Calculated by the harmonic theory of Allen and Feldman, in r²SCAN+rVV10 without spin, by our plane-wave PAW DFT code. That relaxed the cell's atoms again at its volume, to 0.003 eV/Å, and found its force constants by perturbation theory, at 300 eV and Γ. They were interpolated to 4×4×4 wavevectors, with the long-ranged forces of the Born charges. A mode's diffusivity sums its couplings to the others by the heat flux, and we gave that sum's delta function a Gaussian's standard deviation of 0.68 meV, which is four spacings of the lower half of the modes. The modes have Bose–Einstein statistics, and the structure is frozen at every temperature. Anharmonicity, the long free paths of sound waves, any electrons' heat and a film's interfaces are left out.", "known_error": "It usually reads low, and it failed its check on changes. For about 35 chalcogenide glasses and films at room temperature, it gave a median of about 0.75 of the measured value, and 0.6 to 1.15 for eight in ten. Most bulk selenides read about 0.7, as did Ge₂Sb₂Te₅, the best-measured film, while one laboratory's films and two Te-rich glasses mostly read high. It followed the changes among bulk Ge–Ga–Se glasses, but among like tellurides it did worse than assuming none. Other temperatures are unchecked, and many such glasses soften or crystallise below 600 K.", "at_300_k_w_per_m_k": 0.16, "along_x_y_and_z_at_300_k_w_per_m_k": [0.177, 0.131, 0.171], "by_temperature_w_per_m_k": {"100 K": 0.138, "150 K": 0.149, "200 K": 0.155, "250 K": 0.158, "300 K": 0.16, "400 K": 0.162, "500 K": 0.163, "600 K": 0.164}}, "run_times": ["r²SCAN+rVV10 relaxation, perturbation theory with a field and Allen–Feldman sums in our DFT code (97 atoms): 599 s on 16 vCPUs (AMD EPYC)."]}